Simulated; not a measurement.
{"formula": "TaO2", "space_group": "I4_1/a", "property": "refractive index and optical absorption", "method": {"name": "r²SCAN by independent particles, moved to HSE06's gap, without excitons, local fields, phonons or spin–orbit coupling", "program": "dft", "known_error": "In our tests on 54 crystals with direct gaps over 1.2 eV, it missed the refractive index measured below the gap by 3% on average, while Abbe numbers were about a quarter too high, and absorption near the edge was often only half the measured."}, "notes": ["The onsets share the error of HSE06's gap. In our tests on 150 semiconductors to which it gave 1 to 4 eV, HSE06 missed the measured gap by 0.3 eV on average, and was up to about 1 eV too narrow in ionic ones."], "caution": "Some of these results are doubtful; see the notes after them.", "values": {"refractive_index_at_long_wavelengths": 3.0, "electronic_permittivity": 8.99, "refractive_index_at_589_nm": 3.19, "refractive_index_at_589_nm_by_polarisation": {"across c": 3.13, "along c": 3.49}, "birefringence_at_long_wavelengths": 0.224, "birefringence_at_589_nm": 0.355, "abbe_number": null, "onset_of_direct_absorption_at_1_per_μm_eV": 1.44, "onset_above_band_gap_eV": 0.33, "onset_of_direct_absorption_at_10_per_μm_eV": 1.59, "direct_absorption_at_589_nm_per_μm": 36, "efficiency_of_an_ideal_solar_cell_0.5_μm_thick_by_direct_absorption_percent": 23.5}, "structure": {"origin_choice": 2, "cell": {"a": 9.696, "c": 5.95}, "sites": [["Ta", "16f", 0.0107, 0.0064, 0.2749], ["O", "16f", 0.102, 0.4019, 0.0077], ["O", "16f", 0.1099, 0.3844, 0.4852]], "relaxed_in": "r²SCAN", "starting_structure": "a guess, made by putting other elements into another crystal's structure, and relaxing or resizing it with learned potentials"}, "ground_state": {"method": "r²SCAN", "program": "dft", "energy_above_hull_meV_per_atom": 40, "magnetic_order": "none"}, "notes_on_the_results": {"notes": ["Every transition is moved up by 0.68 eV, which makes the least direct gap 1.41 eV, as in HSE06. The band gap in HSE06 is 1.12 eV, and without phonons nothing is absorbed between the two.", "The transition across r²SCAN's least direct gap, at Γ, is weak: its Kane energy 2|p|²/m is 0.01 eV, as a mean over polarisations (0.00 across c and 0.04 along c). That is summed over the 2 transitions within about 0.03 eV of the lowest. The first transition at that point whose mean Kane energy is 1 eV or more lies 0.32 eV higher.", "The polarisations' onsets lie close together: their spread, from where one reaches 1 per μm to where all do, is 0.04 eV.", "Up to 8 eV, the mean ε₂, smoothed, has 5 peaks, of which the lowest in energy and the most prominent are 9.9 at 2.1 eV, 4.2 at 4.0 eV, 5.3 at 5.5 eV and 5.5 at 7.5 eV.", "Light of 589 nm lies above the direct gap, so the index there is the real part of a complex one, which we haven't tested and which can change fast with the wavelength. The mean index doesn't rise from 656 nm to 486, where it is 3.52 and 1.95, so it has no Abbe number.", "Sunlight (AM1.5G) offers 43.9 mA/cm² above the band gap of 1.12 eV, of which a film 500 nm thick on a mirror, with no reflection at its front, absorbs 31.4 by direct transitions. With only the radiative loss of a perfect absorber with that gap, a film's efficiency would be 23.5%.", "Spin–orbit coupling, which is left out, narrows the least direct gap by 0.06 eV, and may move the onsets by as much.", "The remaining notes are on the crystal's structure and ground state.", "In r²SCAN, a gap as narrow as this crystal's is often half the real one, or less."]}, "run_times": {"this_property": ["HSE06 single point with band energies (24 atoms, 81 k-points, bands at 5 k-points): 71 s on 16 vCPUs (AMD EPYC).", "r²SCAN single point with independent-particle optics, 2 runs (24 atoms, 108 k-points): 30 s (1 k-point for the optics, 70 empty bands) and 17 min (105 empty bands) on 4 vCPUs (AMD EPYC).", "Together these used 89 vCPU-minutes."]}}